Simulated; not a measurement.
{"formula": "NdNiSi2", "space_group": "Cmcm", "property": "plasma frequency and Fermi velocity", "method": {"name": "r²SCAN", "program": "Our DFT code and BoltzTraP2 26.3.1", "known_error": "In our tests on 28 metals, its plasma frequencies missed the measured ones by 13% in the median and were mostly too high, most of all in the magnets Fe and FeSn, at 1.7 and 2.6 times the measured."}, "notes": ["BoltzTraP2 interpolated the bands from 643 irreducible k-points. The sums over the Fermi surface are at 300 K, without spin–orbit coupling. The plasma frequency is Drude's, unscreened. All electrons are taken to have one mean free path λ, which isn't calculated. Correlations that make electrons heavier are left out.", "The remaining notes are on the crystal's structure and ground state.", "Nd is calculated as trivalent, with its 4f electrons held in the core, so their moment and levels are left out. Its PAW file is pslibrary's, regenerated with an added f projector that was set by agreement with VASP."], "structure": {"cell": {"a": 4.139, "b": 16.405, "c": 4.046}, "sites": [["Nd", "4c", 0, 0.1069, 0.25], ["Ni", "4c", 0, 0.3185, 0.25], ["Si", "4c", 0, 0.459, 0.25], ["Si", "4c", 0, 0.7501, 0.25]], "relaxed_in": "r²SCAN", "starting_structure": "a calculated one from the Materials Project"}, "values": {"plasma_frequency_eV": 4.6, "rms_fermi_velocity_1e5_m_per_s": 5.84, "resistivity_times_mean_free_path_1e-16_ohm_m2": 14.7, "lowest_plasma_frequency_eV": 3.58, "highest_plasma_frequency_eV": 5.17, "resistivity_times_mean_free_path_along_best_axis_1e-16_ohm_m2": 12.1, "resistivity_times_mean_free_path_along_worst_axis_1e-16_ohm_m2": 22.0}, "ground_state": {"method": "r²SCAN", "program": "our DFT code", "energy_above_hull_meV_per_atom": 0, "magnetic_order_without_4f_moments": "none"}, "notes_on_the_results": {"notes": ["The plasma frequency is 5.17 eV along c, 4.89 along a and 3.58 along b, with a root mean square of 4.60.", "The resistivity times λ is 12.1 × 10⁻¹⁶ Ω m² along c, 13.1 along a and 22.0 along b, with a harmonic mean of 14.7."]}, "run_times": {"this_property": ["Our DFT code, r²SCAN single point with band energies (8 atoms, 320 k-points, bands at 102 k-points): 18 s on 4 vCPUs (AMD EPYC).", "Our DFT code, r²SCAN single point with band energies, 4 runs (8 atoms, 320 k-points): from 8 s (bands at 258 k-points) to 14 s (bands at 320 k-points) on 16 vCPUs (AMD EPYC), summing to 44 s.", "BoltzTraP2, band interpolation and Boltzmann transport, 3 runs (8 atoms, 5 bands): from 6 s (102 irreducible k-points) to 8 s (643 irreducible k-points) on 4 vCPUs (Intel Xeon), summing to 20 s.", "Together these used 14 vCPU-minutes."]}}